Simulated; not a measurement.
{"formula": "Mg2Ni3Ga4", "space_group": "Fmmm", "property": "electric field gradients and quadrupole couplings", "method": {"name": "r²SCAN", "program": "our DFT code", "known_error": "In our tests on 74 crystals, none a known magnet or with a U, 83 quadrupole couplings lay typically 10% from the measured ones, but small ones can be far off, and in four salts with nearly degenerate d orbitals Fe's Mössbauer splittings were mostly 1.6 to 3 times too large."}, "notes": ["The gradients are for atoms at rest. Vzz is the tensor's principal value of largest size. A coupling is the size of eQVzz/h, for the isotope's tabulated quadrupole moment Q (Stone, IAEA, INDC(NDS)-0833, 2021). A site's number counts its element's sites in the structure's order.", "The gradients are those of the magnetic state, whose order, uneven filling of the orbitals or slight distortion can give a site a gradient or an asymmetry that the structure's symmetry forbids. Where it makes a site's atoms differ, the largest is given. An NQR line leaves out the hyperfine field of that order, which would split it."], "caution": "Some of these results are doubtful; see the notes after them.", "values": {"sites": {"Mg": {"Vzz_1e21_V_per_m2": -0.47, "asymmetry": 0.94, "isotope": "25Mg", "quadrupole_coupling_size_MHz": 2.25, "highest_NQR_line_MHz": 0.602}, "Ni1": {"Vzz_1e21_V_per_m2": 4.55, "asymmetry": 0.88, "isotope": "61Ni", "quadrupole_coupling_size_MHz": 17.8, "highest_NQR_line_MHz": 9.98}, "Ni2": {"Vzz_1e21_V_per_m2": -2.94, "asymmetry": 0.74, "isotope": "61Ni", "quadrupole_coupling_size_MHz": 11.5, "highest_NQR_line_MHz": 6.25}, "Ga": {"Vzz_1e21_V_per_m2": -7.41, "asymmetry": 0.46, "Vzz_axis": "at 28° to its shortest bond (to Ni)", "isotope": "69Ga", "quadrupole_coupling_size_MHz": 30.6, "highest_NQR_line_MHz": 15.9}}}, "structure": {"cell": {"a": 5.132, "b": 8.508, "c": 12.097}, "sites": [["Mg", "8i", 0, 0, 0.3846], ["Ni", "4a", 0, 0, 0], ["Ni", "8e", 0.25, 0.25, 0], ["Ga", "16m", 0, 0.1671, 0.1609]], "relaxed_in": "r²SCAN", "starting_structure": "a calculated one from the Alexandria database"}, "ground_state": {"method": "r²SCAN", "program": "our DFT code", "energy_above_hull_meV_per_atom": 84, "magnetic_order": "ferromagnetic", "kind_of_order_is_decided_in_this_method": false}, "notes_on_the_results": {"notes": ["By Löwdin's projections, Ga's p orbital along the axis of Vzz holds 0.90 electrons, and the two across it 0.81 each on average. These counts move charge from anions to cations, so they compare only between sites with like neighbours, and to about 0.03 electron. In our tests an imbalance of under 0.2 electron followed the gradient poorly.", "The gradient at Ni1 and Ni2 is less sure than the known error says. In our repeats of gradients over 0.3 × 10²¹ V/m² that passed our other checks, our DFT code's and VASP's sizes differed by over a quarter at 17 of 48 sites of Ni and 12 of 44 of Ir, against 4% of all others.", "At Mg, Ni1 and Ni2, a coarser mesh of k-points may change the gradient by up to a quarter, or by 0.04 × 10²¹ V/m² where it is small.", "Where the asymmetry is near 1, Vzz's sign and axis say little.", "The remaining notes are on the crystal's structure and ground state.", "The magnetic order is undecided, since the lowest states are too close to rank with confidence. DFT often gives a metal weak moments that the real one lacks, so this one's may not be real."]}, "run_times": {"this_property": ["Our DFT code, r²SCAN single point with electric field gradients, 2 runs (9 atoms, spin-polarised): 68 s (1,536 k-points) and 2.0 min (3,072 k-points) on 16 vCPUs (AMD EPYC).", "Our DFT code, r²SCAN single point (9 atoms, 672 k-points, spin-polarised): 54 s on 16 vCPUs (AMD EPYC).", "Together these used 65 vCPU-minutes."]}}